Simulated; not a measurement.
{"guest": "Si", "face": "TiSi(210)", "about": "Si in place of Ti, from the face inwards. That bears on whether it gathers at the face of a growing film of TiSi, or is buried in it. The face was cut from the crystal with a = 6.52, b = 3.63, c = 4.99 Å, with Si and Ti outermost.", "method": "Plane-wave PAW DFT in VASP 6.6.1, with its usual datasets at 450 eV. rev-vdW-DF2 made the structures, from the proposals of the learned potential PET-MAD. RPBE, BEEF-vdW and r²SCAN+rVV10 are single points on those, with all lengths scaled to each one's own lattice. The face is an ideal one, in a small cell with no other defect, and energies are electronic unless they say otherwise. The slab is Ti40Si40, 10.6 Å thick with its lowest 24 atoms held, in a cell of 0.97 nm² by 24 Å. Its k-mesh is 2×2 shifted for structures and 3×4 shifted for energies, which are extrapolated from a Gaussian smearing of 0.2 eV, and have a dipole correction. The slab's runs have no spin, and each state was tested for a magnet from one start in rev-vdW-DF2. Against rev-vdW-DF2's, lengths are +1.0% in RPBE, +0.1% in BEEF-vdW, -0.2% in r²SCAN+rVV10. The guest is counted from solid Si, and the atom that it replaces from solid Ti, which needn't be in equilibrium with this compound.", "search": "One Ti atom was replaced in each of 4 of its planes. At each site, PET-MAD relaxed 32 starts up to 1.5 Å off the site, and DFT the lowest one or two that stayed within 2.4 Å of it and left the other atoms on theirs. Any structure in which whole planes of the film had slid was set aside, even if lower, since these values are for the unfaulted film. The guest may be lower between the atoms, on top of the face, or where a neighbour has filled the site, none of which is sought here, and nor is any barrier.", "known_errors": ["Our check against measurements, mostly quoted ones, had only lone atoms in pure metals, with no halogen and only two on a lattice site. It added the interstitials' zero-point energies. For the deepest H's energy against the enthalpy of solution in the bulk, in 14 cases (H), rev-vdW-DF2 was off by a mean 0.11 eV (24% of their mean size), and by 21% in the changes between them, which met our mark. The first figure is 42% in RPBE, 52% in BEEF-vdW and 23% in r²SCAN+rVV10. For the face's state against the deepest, beside the enthalpy of segregation, in 15 cases (C, S, Si and H), rev-vdW-DF2 was off by a mean 0.29 eV (23% of their mean size), and by 56% in the changes between them, which missed our mark. The first figure is 25% in RPBE, 25% in BEEF-vdW and 30% in r²SCAN+rVV10. Those on a lattice site were off by 0.70 eV (50%) and 0.75 eV (79%), against measurements that we had marked beforehand as weak.", "In random samples, the differences between a case's states and tops moved by a mean 0.01 eV (1% of their mean size) and at most 0.10 eV, in 174 cases, with two more k-points each way in rev-vdW-DF2. Lone atoms' formation energies then moved by a mean 0.01 eV (1% of their mean size) and at most 0.14 eV, in 171 cases. The Bader charges' grid wasn't tested.", "Our DFT code, a second code with its own datasets, differed on the energies between states and tops by a mean 0.02 eV (1% of their mean size) and at most 0.14 eV, in 122 cases, and in r²SCAN+rVV10 by a mean 0.02 eV (1% of their mean size) and at most 0.15 eV, in 122 cases. It didn't repeat the formation energies.", "On lattice sites, a larger slab moved those differences in rev-vdW-DF2 by a mean 0.11 eV (13% of their mean size) and at most 0.53 eV, in 18 cases, and the formation energies by a mean 0.09 eV (5% of their mean size) and at most 0.59 eV, in 20 cases.", "Between the atoms, a larger slab moved those differences in rev-vdW-DF2 by a mean 0.08 eV (4% of their mean size) and at most 0.37 eV, in 9 cases, and the formation energies by a mean 0.05 eV (4% of their mean size) and at most 0.20 eV, in 9 cases.", "With three times the starts, on the same potential, 1 of 119 states and 1 of 15 tops were new or over 0.05 eV lower."], "sites": [{"site_under_the_outermost_atoms_Å": 0.4, "the_guest_lies": "in the site", "formation_energy_eV": {"rev-vdW-DF2": 2.02, "RPBE": 2.07, "BEEF-vdW": 2.1, "r²SCAN+rVV10": 2.3, "range": "0.28 eV, 13% of their mean size", "signs": "agree"}, "energy_over_that_at_5.1_Å_eV": {"rev-vdW-DF2": -1.86, "RPBE": -1.74, "BEEF-vdW": -1.83, "r²SCAN+rVV10": -2.01, "range": "0.27 eV, 15% of their mean size", "signs": "agree"}, "in_rev-vdW-DF2": {"move_off_the_site_Å": 0.51, "height_over_the_clean_face's_outermost_atoms_Å": -0.58, "nearest_neighbours_Å": {"Si": [2.4, 2.48, 2.5, 2.74, 2.82], "Ti": [2.75, 2.79]}, "bader_charge_e": -0.21, "largest_move_of_a_film_atom_Å": 0.23, "it_and_its_neighbours_Å": "Si 0.00 0.00 -0.58; Si -1.29 2.01 -0.71; Si 1.37 -0.80 -2.49; Si -1.20 -2.11 0.00; Si 1.12 -2.50 -0.70; Ti -2.73 -0.14 -0.83; Ti -0.34 1.04 -3.15; Si 2.59 1.01 -0.13"}}, {"site_under_the_outermost_atoms_Å": 0.8, "the_guest_lies": "in the site", "formation_energy_eV": {"rev-vdW-DF2": 2.77, "RPBE": 2.8, "BEEF-vdW": 2.84, "r²SCAN+rVV10": 3.14, "range": "0.37 eV, 13% of their mean size", "signs": "agree"}, "energy_over_that_at_5.1_Å_eV": {"rev-vdW-DF2": -1.11, "RPBE": -1.01, "BEEF-vdW": -1.09, "r²SCAN+rVV10": -1.17, "range": "0.16 eV, 15% of their mean size", "signs": "agree"}, "in_rev-vdW-DF2": {"move_off_the_site_Å": 0.5, "height_over_the_clean_face's_outermost_atoms_Å": -0.87, "nearest_neighbours_Å": {"Si": [2.44, 2.49, 2.49], "Ti": [2.76, 2.9]}, "bader_charge_e": -0.18, "largest_move_of_a_film_atom_Å": 0.22, "it_and_its_neighbours_Å": "Si 0.00 0.00 -0.87; Si 2.39 -0.35 -0.57; Si -0.88 2.08 0.16; Si -0.23 -0.44 -3.30; Ti 1.74 2.09 -0.39; Ti -0.87 2.13 -2.62"}}, {"site_under_the_outermost_atoms_Å": 3.1, "the_guest_lies": "beside or over the vacancy, rather than in it", "formation_energy_eV": {"rev-vdW-DF2": 3.19, "RPBE": 3.18, "BEEF-vdW": 3.31, "r²SCAN+rVV10": 3.54, "range": "0.36 eV, 11% of their mean size", "signs": "agree"}, "energy_over_that_at_5.1_Å_eV": {"rev-vdW-DF2": -0.69, "RPBE": -0.63, "BEEF-vdW": -0.62, "r²SCAN+rVV10": -0.77, "range": "0.15 eV, 22% of their mean size", "signs": "agree"}, "in_rev-vdW-DF2": {"move_off_the_site_Å": 1.72, "height_over_the_clean_face's_outermost_atoms_Å": -1.67, "nearest_neighbours_Å": {"Si": [2.34, 2.41, 2.73], "Ti": [2.51, 2.54, 2.62, 2.68]}, "bader_charge_e": -0.63, "largest_move_of_a_film_atom_Å": 1.38, "it_and_its_neighbours_Å": "Si 0.00 0.00 -1.67; Si 1.73 -1.21 -2.66; Si 0.38 -0.27 0.70; Ti -0.37 2.05 -0.28; Ti -2.35 -0.31 -0.77; Ti -0.62 -2.33 -2.71; Ti 2.43 0.76 -0.83; Si -2.15 -0.37 -3.32"}}, {"site_under_the_outermost_atoms_Å": 5.1, "the_guest_lies": "in the site", "formation_energy_eV": {"rev-vdW-DF2": 3.88, "RPBE": 3.81, "BEEF-vdW": 3.93, "r²SCAN+rVV10": 4.31, "range": "0.50 eV, 13% of their mean size", "signs": "agree"}, "in_rev-vdW-DF2": {"move_off_the_site_Å": 0.54, "height_over_the_clean_face's_outermost_atoms_Å": -5.43, "nearest_neighbours_Å": {"Si": [2.3, 2.52, 2.53, 2.8], "Ti": [2.77, 2.78]}, "bader_charge_e": -0.08, "largest_move_of_a_film_atom_Å": 0.2, "it_and_its_neighbours_Å": "Si 0.00 0.00 -5.43; Si -1.35 1.82 -5.81; Si 1.29 -0.98 -7.36; Si -1.11 -2.22 -4.90; Ti -2.74 -0.36 -5.62; Ti -0.35 0.88 -8.04; Si 0.27 -0.34 -2.66"}}], "doubts": ["Some of these results are doubtful; see the notes after them."], "notes_on_the_results": {"doubts": ["The state at 3.1 Å has one of the film's atoms 1.4 Å off its site, so its energy includes that rearrangement."]}, "run_times": ["rev-vdW-DF2 single points on a crystal at several volumes in VASP, 3 runs (2 to 8 atoms): 395 to 549 s each on 16 vCPUs (AMD EPYC, Intel Xeon).", "RPBE single points on a crystal at several volumes in VASP, 3 runs (2 to 8 atoms): 23 to 211 s each on 16 vCPUs (AMD EPYC, Intel Xeon).", "BEEF-vdW single points on a crystal at several volumes in VASP, 3 runs (2 to 8 atoms): 395 to 566 s each on 16 vCPUs (AMD EPYC, Intel Xeon).", "r²SCAN+rVV10 single points on a crystal at several volumes in VASP, 3 runs (2 to 8 atoms): 160 to 863 s each on 16 vCPUs (AMD EPYC).", "a search with the learned potential PET-MAD, 5 runs (80 atoms): 41 to 87 s each on 16 vCPUs (AMD EPYC, Intel Xeon).", "rev-vdW-DF2 relaxation of a slab in VASP, with the learned potential PET-MAD choosing the steps, 8 runs (80 atoms): 715 to 2,209 s each on 16 vCPUs (AMD EPYC, Intel Xeon).", "rev-vdW-DF2 single point on a slab in VASP, with Bader's charges by critic2, 5 runs (80 atoms): 898 to 4,116 s each on 16 vCPUs (AMD EPYC).", "RPBE, BEEF-vdW and r²SCAN+rVV10 single points on a slab in VASP, 5 runs (80 atoms): 4,331 to 9,369 s each on 16 vCPUs (AMD EPYC, Intel Xeon).", "rev-vdW-DF2 test for spin in VASP, 5 runs (80 atoms): 1,394 to 2,747 s each on 16 vCPUs (AMD EPYC, Intel Xeon)."]}